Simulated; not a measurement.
{"formula": "NpI2Br2", "space_group": "P2/m", "property": "band gap", "method": {"name": "HSE06, without phonons or spin–orbit coupling", "program": "dft", "known_error": "We have no test on such magnets, and in our tests on four magnetic dioxides of actinides HSE06 missed the measured gap by 0.3 eV on average."}, "notes": ["Whether the gap is direct is judged in the zone of the magnetic cell, which is twice as large as the crystal's primitive cell and folds its bands.", "Spin–orbit coupling, which is left out, splits a partly filled f shell, and may change this gap markedly.", "The remaining notes are on the crystal's structure and ground state.", "A partly filled 5f shell has several states in r²SCAN, and a calculation can end in one that is up to 0.1 eV per atom above the lowest, with another gap and another ranking of the magnetic orders. An order of the 5f electrons can distort a crystal far more here than it really does: in our tests it strained a cubic one by 3.5%.", "The ground state's moments on neptunium are the spins alone, without the orbital moments that spin–orbit coupling brings. The real moments on neptunium, and their order, may be quite different, or they may vanish.", "r²SCAN puts the filled 5f levels of neptunium too high and the empty ones too low, so the real gap may be much wider than r²SCAN's, as it was by 1.5 to 2 eV in our tests of three dioxides.", "r²SCAN+rVV10 can choose the wrong magnetic order, or give one to a crystal that really has none."], "structure": {"cell": {"a": 6.64, "b": 4.28, "c": 6.891, "beta": 91.98}, "sites": [["Np", "1a", 0, 0, 0], ["I", "2m", 0.278, 0, 0.6863], ["Br", "2n", 0.2206, 0.5, 0.1799]], "relaxed_in": "r²SCAN+rVV10", "starting_structure": "a calculated one from the Alexandria database"}, "values": {"band_gap_eV": 1.69, "gap_type": "indirect", "least_direct_gap_eV": 1.72, "band_gap_with_spin_orbit_eV": null}, "ground_state": {"method": "r²SCAN+rVV10", "program": "dft", "energy_above_hull_meV_per_atom": 78, "band_gap_eV": 0.98, "band_gap_with_spin_orbit_eV": 0.91, "magnetic_order": "antiferromagnetic"}, "notes_on_the_results": {"notes": ["HSE06 with spin–orbit coupling isn't set up here for magnets. The change that the coupling makes in r²SCAN+rVV10 would leave a gap of 1.62 eV, but what it does to this partly filled shell there needn't hold in HSE06.", "The remaining notes are on the crystal's structure and ground state.", "The crystal's relaxation began in space group Cmmm with 5 atoms in the primitive cell, and didn't keep that symmetry."]}, "run_times": {"this_property": ["HSE06 single point with band energies, 2 runs (10 atoms, 3×3×3 k-mesh, bands at 8 k-points, spin-polarised): 7.1 to 11 min each on 16 vCPUs (Intel Xeon).", "PBEsol+U single point, 3 runs (10 atoms, 9 k-points, spin-polarised): 6 to 49 s each on 4 vCPUs (AMD EPYC), summing to 64 s.", "PBEsol+U search for the lowest filling of the orbitals (10 atoms, 9 k-points, spin-polarised, light settings): 1.7 min on 4 vCPUs (AMD EPYC).", "Together these used 4.9 vCPU-hours."]}}